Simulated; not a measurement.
{"formula": "Cs2S2O8", "space_group": "P2_1/c", "property": "spin–orbit splittings at the band edges", "method": {"name": "r²SCAN with spin–orbit coupling", "program": "dft", "known_error": "In our tests on 11 semiconductors with no atom heavier than tellurium, r²SCAN's split-off energies were typically 5% under the measured ones (in Carrier and Wei, arXiv:cond-mat/0403409), while its gaps are usually too narrow, and its spin splittings have had only one test against measurement (Sakano et al., arXiv:1205.3005)."}, "notes": ["The bands, and so the gap, were made self-consistent with spin–orbit coupling, with no atom moved.", "The crystal has an inversion, which with time reversal keeps every level twofold, so no band's spins are split.", "Coordinates of k are in the reciprocal axes of the conventional cell.", "The remaining notes are on the crystal's structure and ground state.", "The gap in r²SCAN is typically 20 to 30% too narrow, by our tests."], "caution": "The crystal's structure or ground state is in some doubt; see the notes after the results.", "values": {"r²SCAN_gap_without_the_coupling_eV": 4.58, "r²SCAN_gap_with_the_coupling_eV": 4.58, "valence_top_at": "near k = (0.17, 0, −0.08)", "conduction_bottom_at": "zone-boundary point k = (0.5, 0, 0)", "valence_spin_splitting_meV": 0, "valence_spin_splitting_coefficient_α_eV_Å": 0, "conduction_spin_splitting_meV": 0, "conduction_spin_splitting_coefficient_α_eV_Å": 0}, "structure": {"cell": {"a": 6.466, "b": 8.428, "c": 9.923, "beta": 125.42}, "sites": [["Cs", "4e", 0.0871, 0.1232, 0.354], ["S", "4e", 0.4256, 0.6353, 0.6343], ["O", "4e", 0.2536, 0.5766, 0.6707], ["O", "4e", 0.3097, 0.1448, 0.7264], ["O", "4e", 0.3374, 0.7286, 0.025], ["O", "4e", 0.4117, 0.0184, 0.0231]], "relaxed_in": "r²SCAN", "starting_structure": "a calculated one from the Materials Project"}, "ground_state": {"method": "r²SCAN", "program": "dft", "energy_above_hull_meV_per_atom": 66, "magnetic_order": "none"}, "notes_on_the_results": {"notes": ["Without the coupling, neither edge is a threefold level that lies clear of the other bands, so no split-off energy is given.", "The remaining notes are on the crystal's structure and ground state.", "Learned potentials relaxed some other structures of this formula and put them higher, and DFT didn't calculate them, so one may still be lower."]}, "run_times": {"this_property": ["r²SCAN+SOC single point with band energies (24 atoms, 24 k-points, with a search for the band edges over many further k-points): 23 s on 16 vCPUs (AMD EPYC)."]}}